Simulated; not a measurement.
{"formula": "YInTe3", "space_group": "Ama2", "property": "dielectric response", "method": {"name": "r²SCAN perturbation theory for the field, and r²SCAN+rVV10 finite displacements for the vibrations, at 0 K", "program": "dft", "known_error": "In our tests against measurements, in r²SCAN, electronic permittivities of main-group and closed-shell compounds were typically 4% too high (65 crystals), and static ones under 20 were 4% off (85, mostly measured at room temperature)."}, "notes": ["In our tests on crystals that have gaps under 1.5 eV and no Pb or Bi, the electronic permittivity was up to 40% off.", "The indices and the reflectance, at normal incidence, hold well below the gap and above the vibrations, and the polarisability is by Clausius and Mossotti's relation. A single permittivity is a mean over directions, and the single index and the reflectance follow from the mean electronic permittivity. The principal indices are listed lowest first, and the birefringence is their spread.", "Tensors have x along a and y in the plane of a and b, and a Born tensor is that of the atom at its site's listed position, with a row for each direction of the field. An element's sites are numbered in the structure's order.", "The listed frequencies are harmonic, at Γ and transverse, with each degenerate set given once. Stability away from Γ wasn't calculated.", "The values leave out spin–orbit coupling.", "The remaining notes are on the crystal's structure and ground state.", "Without spin–orbit coupling, a narrow gap in r²SCAN+rVV10 of a compound of Sb, Te, Hg or Tl can be too wide as well as too narrow.", "With spin–orbit coupling a gap in r²SCAN+rVV10 is usually too narrow, so it needn't be nearer the real one than the gap without."], "caution": "Some of these results are doubtful; see the notes after them.", "values": {"static_permittivity": 12.0, "electronic_permittivity": 7.64, "ionic_permittivity": 4.34, "refractive_index": 2.76, "principal_refractive_indices": [2.473, 2.852, 2.943], "birefringence": 0.47, "reflectance_below_the_gap": 0.22, "electronic_polarisability_Å3_per_formula_unit": 31.0, "static_permittivity_tensor": [[13.8, 0, 0], [0, 7.76, 0], [0, 0, 14.3]], "electronic_permittivity_tensor": [[8.14, 0, 0], [0, 6.11, 0], [0, 0, 8.66]], "born_charges_e": [{"site": "Y", "mean": 3.62, "tensor": [[4.18, 0, 0], [0, 2.49, 0.99], [0, -0.36, 4.21]]}, {"site": "In", "mean": 2.59, "tensor": [[2.93, 0, 0], [0, 1.63, 0.31], [0, 0.04, 3.2]]}, {"site": "Te1", "mean": -1.84, "tensor": [[-2.61, 0, 0], [0, -0.89, 0.03], [0, -0.11, -2.03]]}, {"site": "Te2", "mean": -2.31, "tensor": [[-2.12, 0, 0], [0, -2.33, -0.32], [0, -0.71, -2.47]]}, {"site": "Te3", "mean": -2.06, "tensor": [[-2.37, 0, 0], [0, -0.9, -0.38], [0, -0.89, -2.91]]}], "infrared_active_frequencies_cm-1": [31, 39, 42, 45, 50, 71, 74, 84, 101, 111, 115, 126, 137, 142, 148, 149, 157, 158, 183, 186, 187, 189], "permittivity_that_each_adds": [0.01, 0.04, 0.05, 0.0, 0.01, 0.11, 0.0, 0.09, 0.14, 0.42, 0.04, 0.0, 1.35, 0.0, 0.47, 0.41, 0.04, 0.65, 0.25, 0.15, 0.01, 0.1], "other_optical_frequencies_cm-1": [27, 43, 85, 137, 153], "highest_polar_longitudinal_frequency_cm-1": 201}, "structure": {"cell": {"a": 4.418, "b": 23.582, "c": 7.241}, "sites": [["Y", "4b", 0.25, 0.1684, 0], ["In", "4b", 0.25, 0.3759, 0.0702], ["Te", "4b", 0.25, 0.0679, 0.7297], ["Te", "4b", 0.25, 0.2709, 0.2661], ["Te", "4b", 0.25, 0.3966, 0.6966]], "relaxed_in": "r²SCAN+rVV10", "starting_structure": "a calculated one from the Alexandria database"}, "ground_state": {"method": "r²SCAN+rVV10", "program": "dft", "energy_above_hull_meV_per_atom": 41, "magnetic_order": "none"}, "notes_on_the_results": {"notes": ["Light that passes straight through the layers has indices of 2.852 and 2.943, which differ by 0.091. The least direct gap is only 1.21 eV in r²SCAN+rVV10, whose gaps are usually too narrow, so the electronic permittivity and the figures that grow with it may be too large. In our tests r²SCAN's ε∞ was 7% above measurement in GaAs, but 29% in Cu₂O, whose band edge has d states.", "For a field straight across the layers the static permittivity is 7.76. Of the 4.34 that the ions add to the mean permittivity, 1.35 comes from the vibration at 137 cm⁻¹ (kinetic energy 70% Y and 29% Te), 0.65 from that at 158 cm⁻¹ (52% Te, 33% Y and 14% In) and 0.47 from that at 148 cm⁻¹ (52% Te, 24% In and 24% Y). The lowest vibration that adds 0.1 or more is at 71 cm⁻¹ (89% Te and 10% Y), and adds 0.11. The polar vibrations' mean frequency, weighted by what each adds and taken over inverse squares, is 125 cm⁻¹. That leaves out those under 42 cm⁻¹, which together add only 0.05.", "The lowest optical vibration's kinetic energy is 67% Te, 22% Y and 11% In, and the highest one's 43% In, 33% Te and 24% Y.", "In this method a strain lowers the structure's energy, so it is mechanically unstable, and these values are for it undistorted."]}, "run_times": {"this_property": ["r²SCAN+rVV10 finite-difference Γ-point phonons with their ground state (10 atoms, 60 k-points): 3.9 min on 16 vCPUs (Intel Xeon).", "r²SCAN DFPT permittivity and Born charges with their ground state (10 atoms, 60 k-points, further k-points of its own for the field's response): 7.8 min on 4 vCPUs (Intel Xeon Platinum 8488C).", "Together these used 93 vCPU-minutes."]}}